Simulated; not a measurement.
{"formula": "SrZr4N6", "space_group": "Cmcm", "property": "refractive index and optical absorption", "method": {"name": "r²SCAN by independent particles, moved to HSE06's gap, without excitons, local fields, phonons or spin–orbit coupling", "program": "dft", "known_error": "In our tests on 54 crystals with direct gaps over 1.2 eV, it missed the refractive index measured below the gap by 3% on average, while Abbe numbers were about a quarter too high, and absorption near the edge was often only half the measured."}, "notes": ["The onsets share the error of HSE06's gap. In our tests on 150 semiconductors to which it gave 1 to 4 eV, HSE06 missed the measured gap by 0.3 eV on average, and was up to about 1 eV too narrow in ionic ones.", "Coordinates of k are in the reciprocal axes of the conventional cell."], "caution": "Some of these results are doubtful; see the notes after them.", "values": {"refractive_index_at_long_wavelengths": 2.9, "electronic_permittivity": 8.41, "refractive_index_at_589_nm": 3.21, "refractive_index_at_589_nm_by_polarisation": {"along a": 3.36, "along b": 3.26, "along c": 3.02}, "birefringence_at_long_wavelengths": 0.213, "birefringence_at_589_nm": 0.345, "abbe_number": null, "onset_of_direct_absorption_at_1_per_μm_eV": 1.55, "onset_above_band_gap_eV": 0.13, "onset_of_direct_absorption_at_10_per_μm_eV": 2.38, "direct_absorption_at_589_nm_per_μm": 4.0, "efficiency_of_an_ideal_solar_cell_0.5_μm_thick_by_direct_absorption_percent": 28.3}, "structure": {"cell": {"a": 3.245, "b": 10.804, "c": 16.854}, "sites": [["Sr", "4c", 0, 0.1529, 0.25], ["Zr", "8f", 0, 0.1016, 0.6388], ["Zr", "8f", 0, 0.3683, 0.5473], ["N", "4a", 0, 0, 0], ["N", "4c", 0, 0.8281, 0.25], ["N", "8f", 0, 0.2645, 0.0793], ["N", "8f", 0, 0.4739, 0.6499]], "relaxed_in": "r²SCAN", "starting_structure": "a calculated one from the Alexandria database"}, "ground_state": {"method": "r²SCAN", "program": "dft", "energy_above_hull_meV_per_atom": 0, "magnetic_order": "none"}, "notes_on_the_results": {"notes": ["Every transition is moved up by 0.50 eV, which makes the least direct gap 1.42 eV, as in HSE06. That is also its band gap.", "The transition across r²SCAN's least direct gap, at the zone-boundary point k = (0, 1, 0), is weak: its Kane energy 2|p|²/m is 0.20 eV, as a mean over polarisations (0.59 along a, 0.00 along b and 0.00 along c). The first transition at that point whose mean Kane energy is 1 eV or more lies 1.20 eV higher.", "Some polarisation reaches 1 per μm at 1.44 eV, and at 2.10 eV all of them do, a spread of 0.66 eV. By axis, it is first reached at 1.44 eV along a, 1.66 eV along b and 2.10 eV along c.", "Up to 8 eV, the mean ε₂, smoothed, has peaks of 4.2 at 2.7 eV, 8.4 at 4.0 eV and 9.2 at 4.8 eV.", "Light of 589 nm lies above the direct gap, so the index there is the real part of a complex one, which we haven't tested and which can change fast with the wavelength. The mean index rises by 0.1022 from 656 to 486 nm, for an Abbe number of 21.7, which doesn't count, since the crystal absorbs at or near those wavelengths.", "Sunlight (AM1.5G) offers 32.1 mA/cm² above the band gap of 1.42 eV, of which a film 500 nm thick on a mirror, with no reflection at its front, absorbs 27.5. With only the radiative loss of a perfect absorber with that gap, a film's efficiency would be 28.3%.", "The remaining notes are on the crystal's structure and ground state.", "At its size, the gap in r²SCAN is typically 20 to 40% too narrow, by our tests, and can be under half the real one."]}, "run_times": {"this_property": ["HSE06 single point with band energies (22 atoms, 54 k-points, bands at 4 k-points): 48 s on 16 vCPUs (AMD EPYC).", "r²SCAN single point with independent-particle optics, 2 runs (22 atoms, 225 k-points): 22 s (1 k-point for the optics, 79 empty bands) and 7.5 min (115 empty bands) on 16 vCPUs (AMD EPYC).", "Together these used 2.3 vCPU-hours."]}}